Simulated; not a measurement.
{"formula": "Ta2Cr3Ga", "space_group": "R-3m", "property": "orbital make-up of the electronic states", "method": {"name": "r²SCAN, with Löwdin's projections of the states", "program": "our DFT code", "known_error": "In our tests on 61 crystals, our DFT code and VASP agreed within 0.05 eV on a centre and 1 point on a share nine times in ten, but another choice of orbitals often changes a share by 10 to 60% of itself, and typically moves a centre by 0.1 eV, or by 0.3 for an early metal's d and 0.7 for a metal's p."}, "notes": ["Our DFT code projects the states on free atoms' orbitals, made orthogonal by Löwdin's method, and our own script averages over energy, so counts and shares are approximate.", "A shell's centre is the mean energy of the middle 80% of its filled states, over all its element's atoms, and its marks are the means around their 10% and 90% points. Its count includes its share of the bonds, so a formally empty shell has one too.", "Energies are from the Fermi level, and states are counted down to −17 eV. A shell may have gaps between its marks, so its centre is a mean and needn't be a level. Weight in a distant band can pull a mark far out, and the centre too.", "Densities of states are of both spins, and are converged to about 5%, except beside narrow peaks and in dips. Those at the Fermi level are averaged over about 0.1 eV, so beside a steep edge they take in its tail.", "The rest of the states lies in shells that aren't named, such as most elements' outer s, or in no orbital, as between the atoms. Most metals' empty p shells aren't projected on, so their neighbours' counts and shares take in part of that weight.", "These states are calculated without spin–orbit coupling, which would split Ta 5d.", "The remaining notes are on the crystal's structure and ground state.", "r²SCAN puts the magnetic metals Cr, Fe and Co too low in energy beside many of their compounds, so one that has been made can seem unstable, most of all where that element is among its competing phases."], "structure": {"cell": {"a": 4.817, "c": 12.466}, "sites": [["Ta", "6c", 0, 0, 0.3779], ["Cr", "9d", 0.5, 0, 0.5], ["Ga", "3a", 0, 0, 0]], "relaxed_in": "r²SCAN", "starting_structure": "a calculated one from the Alexandria database"}, "values": {"filled_shells": {"Ta 5d": {"electrons_per_atom": 4.0, "centre_eV": -2.05, "lower_mark_eV": -4.6, "upper_mark_eV": -0.5}, "Cr 3d": {"electrons_per_atom": 5.2, "centre_eV": -1.83, "lower_mark_eV": -3.8, "upper_mark_eV": -0.5}, "Ga 4s": {"electrons_per_atom": 1.0, "centre_eV": -7.76, "lower_mark_eV": -9.0, "upper_mark_eV": -3.5}, "Ga 4p": {"electrons_per_atom": 2.5, "centre_eV": -3.5, "lower_mark_eV": -5.6, "upper_mark_eV": -1.4}}, "states_at_the_fermi_level_per_eV_per_atom": 0.61, "mean_states_per_eV_per_atom_in_ranges_from_the_fermi_level": {"−1.5 to 0 eV": 1.11, "−0.3 to 0 eV": 0.75, "0 to 0.3 eV": 0.45, "0 to 1.5 eV": 0.85}, "shares_at_the_fermi_level_percent": {"Cr 3d": 51, "Ta 5d": 28, "Ga 4p": 4, "Ga 4s": 1, "the rest": 15}, "states_at_the_fermi_level_per_eV_per_atom_of_its_element": {"Ta 5d": 0.52, "Cr 3d": 0.62, "Ga 4s": 0.047, "Ga 4p": 0.16}}, "ground_state": {"method": "r²SCAN", "program": "our DFT code", "energy_above_hull_meV_per_atom": 88, "magnetic_order": "none"}, "notes_on_the_results": {"notes": ["Within 1.5 eV of the Fermi level the density of states, per eV and atom and averaged over about 0.1 eV, is highest (1.77) at the upper end of that range. Within 1.5 eV of the Fermi level it is lowest (0.32) at +0.35 eV."]}, "run_times": {"this_property": ["Our DFT code, r²SCAN single point with density of states (6 atoms, 9×9×9 k-mesh, 17×17×17 k-mesh for the density of states): 15 s on 16 vCPUs (AMD EPYC)."]}}